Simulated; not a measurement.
{"formula": "Hf3NbZn8", "space_group": "P3m1", "property": "electric field gradients and quadrupole couplings", "method": {"name": "r²SCAN", "program": "dft", "known_error": "In our tests on 74 crystals, none a known magnet or with a U, 83 quadrupole couplings lay typically 10% from the measured ones, but small ones can be far off, and in four salts with nearly degenerate d orbitals Fe's Mössbauer splittings were mostly 1.6 to 3 times too large."}, "notes": ["The gradients are for atoms at rest. Vzz is the tensor's principal value of largest size. A coupling is the size of eQVzz/h, for the isotope's tabulated quadrupole moment Q (Stone, IAEA, INDC(NDS)-0833, 2021). A site's number counts its element's sites in the structure's order.", "Spin–orbit coupling is left out, which can move the gradients at and beside Hf. In our tests it moved some heavy elements' by next to nothing, and Bi's in Bi₂Se₃ by over half.", "The gradients are those of the magnetic state, whose order, uneven filling of the orbitals or slight distortion can give a site a gradient or an asymmetry that the structure's symmetry forbids. Where it makes a site's atoms differ, the largest is given. An NQR line leaves out the hyperfine field of that order, which would split it.", "The remaining notes are on the crystal's structure and ground state.", "r²SCAN can give a metal moments that are too large, or that the real one lacks, and can choose the wrong order."], "caution": "Some of these results are doubtful; see the notes after them.", "values": {"sites": {"Hf1": {"Vzz_1e21_V_per_m2": 2.15, "asymmetry": 0.0, "isotope": "177Hf", "quadrupole_coupling_size_MHz": 176, "highest_NQR_line_MHz": 37.6}, "Hf2": {"Vzz_1e21_V_per_m2": null}, "Hf3": {"Vzz_1e21_V_per_m2": 0.86, "asymmetry": 0.0, "isotope": "177Hf", "quadrupole_coupling_size_MHz": 70.1, "highest_NQR_line_MHz": 15.0}, "Nb": {"Vzz_1e21_V_per_m2": 3.18, "asymmetry": 0.0, "Vzz_axis": "along c (towards a neighbouring Hf)", "isotope": "93Nb", "quadrupole_coupling_size_MHz": 24.6, "highest_NQR_line_MHz": 4.1}, "Zn1": {"Vzz_1e21_V_per_m2": 2.98, "asymmetry": 0.0, "isotope": "67Zn", "quadrupole_coupling_size_MHz": 8.8, "highest_NQR_line_MHz": 2.64}, "Zn2": {"Vzz_1e21_V_per_m2": 3.25, "asymmetry": 0.0, "isotope": "67Zn", "quadrupole_coupling_size_MHz": 9.58, "highest_NQR_line_MHz": 2.87}, "Zn3": {"Vzz_1e21_V_per_m2": 3.96, "asymmetry": 0.25, "isotope": "67Zn", "quadrupole_coupling_size_MHz": 11.7, "highest_NQR_line_MHz": 3.46}, "Zn4": {"Vzz_1e21_V_per_m2": 4.16, "asymmetry": 0.34, "isotope": "67Zn", "quadrupole_coupling_size_MHz": 12.3, "highest_NQR_line_MHz": 3.6}}}, "structure": {"cell": {"a": 5.145, "c": 8.259}, "sites": [["Hf", "1a", 0, 0, 0], ["Hf", "1a", 0, 0, 0.3717], ["Hf", "1b", "1/3", "2/3", 0.511], ["Nb", "1b", "1/3", "2/3", 0.8718], ["Zn", "1c", "2/3", "1/3", 0.4378], ["Zn", "1c", "2/3", "1/3", 0.9378], ["Zn", "3d", 0.4944, 0.5056, 0.1863], ["Zn", "3d", 0.8382, 0.1618, 0.691]], "relaxed_in": "r²SCAN", "starting_structure": "a calculated one from the Alexandria database"}, "ground_state": {"method": "r²SCAN", "program": "dft", "energy_above_hull_meV_per_atom": 12, "magnetic_order": "ferromagnetic", "kind_of_order_is_decided_in_this_method": false}, "notes_on_the_results": {"notes": ["In 10²¹ V/m², Vzz comes out as +0.09 (asymmetry 0.00) at Hf2. That isn't given as a value, since it changes much with the k-points.", "By Löwdin's projections, Nb's d orbitals hold 4.81 electrons, and dxy + dx²−y² − (dxz + dyz)/2 − dz² is +0.14, with z along the axis of Vzz. These counts move charge from anions to cations, so they compare only between sites with like neighbours, and to about 0.03 electron. A positive imbalance makes Vzz more positive, but uneven p orbitals, which aren't counted, often outweigh it.", "At Hf1, Hf3, Zn1, Zn2, Zn3 and Zn4, a coarser mesh of k-points may change the gradient by up to a quarter, or by 0.04 × 10²¹ V/m² where it is small.", "The remaining notes are on the crystal's structure and ground state.", "The magnetic order is undecided, since the lowest states are too close to rank with confidence."]}, "run_times": {"this_property": ["r²SCAN single point with electric field gradients, 2 runs (12 atoms, spin-polarised): 3.1 min (1,176 k-points) and 7.5 min (576 k-points) on 16 vCPUs (Intel Xeon).", "r²SCAN single point (12 atoms, 576 k-points, spin-polarised): 4.7 min on 16 vCPUs (AMD EPYC).", "Together these used 4.1 vCPU-hours."]}}